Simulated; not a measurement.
{"formula": "TaPd5Al2", "space_group": "I4/mmm", "property": "orbital make-up of the electronic states", "method": {"name": "r²SCAN, with Löwdin's projections of the states", "program": "our DFT code", "known_error": "In our tests on 61 crystals, our DFT code and VASP agreed within 0.05 eV on a centre and 1 point on a share nine times in ten, but another choice of orbitals often changes a share by 10 to 60% of itself, and typically moves a centre by 0.1 eV, or by 0.3 for an early metal's d and 0.7 for a metal's p."}, "notes": ["Our DFT code projects the states on free atoms' orbitals, made orthogonal by Löwdin's method, and our own script averages over energy, so counts and shares are approximate.", "A shell's centre is the mean energy of the middle 80% of its filled states, over all its element's atoms, and its marks are the means around their 10% and 90% points. Its count includes its share of the bonds, so a formally empty shell has one too.", "Energies are from the Fermi level, and states are counted down to −12 eV, or −17 for Ta 5d and Al 3p. A shell may have gaps between its marks, so its centre is a mean and needn't be a level. Weight in a distant band can pull a mark far out, and the centre too.", "Densities of states are of both spins, and are converged to about 5%, except beside narrow peaks and in dips. Those at the Fermi level are averaged over about 0.1 eV, so beside a steep edge they take in its tail.", "The rest of the states lies in shells that aren't named, such as most elements' outer s, or in no orbital, as between the atoms. Most metals' empty p shells aren't projected on, so their neighbours' counts and shares take in part of that weight.", "These states are calculated without spin–orbit coupling, which would split Ta 5d."], "caution": "The crystal's structure or ground state is in some doubt; see the notes after the results.", "values": {"filled_shells": {"Ta 5d": {"electrons_per_atom": 3.7, "centre_eV": -3.6, "lower_mark_eV": -6.1, "upper_mark_eV": -0.6}, "Pd 4d": {"electrons_per_atom": 9.3, "centre_eV": -4.18, "lower_mark_eV": -6.0, "upper_mark_eV": -2.2}, "Al 3p": {"electrons_per_atom": 2.3, "centre_eV": -4.42, "lower_mark_eV": -8.1, "upper_mark_eV": -0.8}}, "states_at_the_fermi_level_per_eV_per_atom": 0.43, "mean_states_per_eV_per_atom_in_ranges_from_the_fermi_level": {"−1.5 to 0 eV": 0.3, "−0.3 to 0 eV": 0.37, "0 to 0.3 eV": 0.7, "0 to 1.5 eV": 0.66}, "shares_at_the_fermi_level_percent": {"Ta 5d": 39, "Pd 4d": 30, "Al 3p": 19, "the rest": 12}, "states_at_the_fermi_level_per_eV_per_atom_of_its_element": {"Ta 5d": 1.33, "Pd 4d": 0.21, "Al 3p": 0.32}}, "structure": {"cell": {"a": 4.01, "c": 14.615}, "sites": [["Ta", "2a", 0, 0, 0], ["Pd", "2b", 0, 0, 0.5], ["Pd", "8g", 0, 0.5, 0.1322], ["Al", "4e", 0, 0, 0.2538]], "relaxed_in": "r²SCAN", "starting_structure": "a calculated one from the Open Quantum Materials Database"}, "ground_state": {"method": "r²SCAN", "program": "our DFT code", "energy_above_hull_meV_per_atom": 70, "magnetic_order": "ferromagnetic", "kind_of_order_is_decided_in_this_method": false}, "notes_on_the_results": {"notes": ["Within 1.5 eV of the Fermi level the density of states, per eV and atom and averaged over about 0.1 eV, is highest (0.94) at +0.85 eV. It stays above half of that from +0.03 to +1.18 eV. Within 1.5 eV of the Fermi level it is lowest (0.21) at −0.80 eV.", "The remaining notes are on the crystal's structure and ground state.", "The magnetic order is undecided, since the lowest states are too close to rank with confidence. DFT often gives a metal weak moments that the real one lacks, so this one's may not be real."]}, "run_times": {"this_property": ["Our DFT code, r²SCAN single point with density of states (8 atoms, 9×9×9 k-mesh, 17×17×17 k-mesh for the density of states, spin-polarised): 54 s on 16 vCPUs (AMD EPYC)."]}}